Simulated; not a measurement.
{"formula": "Li2CoGeO4", "space_group": "Pc", "property": "orbital make-up of the electronic states", "method": {"name": "r²SCAN+U (U = 2.3 eV on Co), with Löwdin's projections of the states", "program": "our DFT code", "known_error": "In our tests on eleven compounds of Cr to Ni, VASP's U, which acts on other orbitals than our DFT code's, gave the d states 1 to 9 points more of the valence edge, in one made the lowest empty state another band's, and moved the d states' centre up by up to 0.4 eV and the anion's p down by up to 0.6 in the five where those were compared, while another choice of orbitals often changes a share by 10 to 60% of itself."}, "notes": ["Our DFT code projects the states on free atoms' orbitals, made orthogonal by Löwdin's method, and our own script averages over energy, so counts and shares are approximate.", "A shell's centre is the mean energy of the middle 80% of its filled states, over all its element's atoms, and its marks are the means around their 10% and 90% points. Its count includes its share of the bonds, so a formally empty shell has one too.", "What a shell has below the lowest energy that is counted, as in the 2s bands of N, O and F, is left out, so its count can be short.", "Energies are from the valence-band top, and states are counted down to −12 eV, or −17 for Ge 4s. A shell may have gaps between its marks, so its centre is a mean and needn't be a level. Weight in a distant band can pull a mark far out, and the centre too.", "The U lowers the filled states of the shell that it acts on and raises the empty ones, so these figures depend on its size.", "The shares of the highest filled and the lowest empty state are means over any states that are degenerate with them. Those within 0.3 eV can differ, since a flatter band nearby can outweigh that state.", "The remaining notes are on the crystal's structure and ground state.", "In our tests on oxides, the gap in r²SCAN with a U missed measured ones by 0.5 eV on average, and was about as often too wide as too narrow.", "r²SCAN+U can choose the wrong magnetic order, or give one to a crystal that really has none."], "caution": "Some of these results are doubtful; see the notes after them.", "values": {"filled_shells": {"Co 3d": {"electrons_per_atom": 7.2, "centre_eV": -2.37, "lower_mark_eV": -5.0, "upper_mark_eV": -0.2}, "Ge 4s": {"electrons_per_atom": 0.5, "centre_eV": -7.42, "lower_mark_eV": -7.6, "upper_mark_eV": -6.3}, "Ge 4p": {"electrons_per_atom": 1.0, "centre_eV": -4.65, "lower_mark_eV": -5.4, "upper_mark_eV": -2.7}, "O 2p": {"electrons_per_atom": 5.2, "centre_eV": -2.99, "lower_mark_eV": -5.6, "upper_mark_eV": -1.1}}, "shares_within_0.3_eV_of_the_valence_band_top_percent": {"Co 3d": 72, "O 2p": 26, "the rest": 1}, "shares_within_0.3_eV_of_the_conduction_band_bottom_percent": {"O 2p": 11, "Ge 4s": 9, "Co 3d": 3, "the rest": 77}, "shares_of_the_highest_filled_state_percent": {"Co 3d": 69, "O 2p": 30, "the rest": 1}, "shares_of_the_lowest_empty_state_percent": {"O 2p": 9, "Ge 4s": 8, "Co 3d": 1, "the rest": 82}}, "structure": {"cell": {"a": 5.021, "b": 5.459, "c": 8.085, "beta": 128.3}, "sites": [["Li", "2a", 0, 0.1626, 0], ["Li", "2a", 0.2507, 0.3273, 0.7513], ["Co", "2a", 0.7443, 0.3348, 0.2457], ["Ge", "2a", 0.4938, 0.1676, 0.5002], ["O", "2a", 0.1429, 0.1746, 0.5005], ["O", "2a", 0.3739, 0.3229, 0.2716], ["O", "2a", 0.6068, 0.1371, -0.001], ["O", "2a", 0.8371, 0.3187, 0.7288]], "relaxed_in": "r²SCAN+U (U = 2.3 eV on Co)", "starting_structure": "a calculated one from the Alexandria database"}, "ground_state": {"method": "r²SCAN+U", "program": "our DFT code", "energy_above_hull_meV_per_atom": 0, "magnetic_order": "antiferromagnetic"}, "notes_on_the_results": {"notes": ["The rest of the states lies in shells that aren't named, such as most elements' outer s, or in no orbital, as between the atoms. At the conduction-band bottom it is so large that the named shells are a poor description. Most metals' empty p shells aren't projected on, so their neighbours' counts and shares take in part of that weight.", "The remaining notes are on the crystal's structure and ground state.", "The electrons with a U may settle in several states, and this is the lowest that a search found in this cell."]}, "run_times": {"this_property": ["Our DFT code, r²SCAN+U single point with density of states (32 atoms, 80 k-points, 490-point k-mesh for the density of states, spin-polarised): 5.1 min on 16 vCPUs (Intel Xeon)."]}}